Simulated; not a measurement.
{"subject": "Diffusion of S along the coincidence interface of Rh(111) with bcc Ta(110)", "series": ["Solutes and the host's own atoms diffusing along the coincidence interface of Rh(111) with bcc Ta(110), in which the moving element changes", "Diffusion of S along interfaces of Rh (fcc), in which the liner or cap changes"], "method": "Plane-wave PAW r²SCAN, at a cutoff of 450 eV, with no spin–orbit coupling, zero-point energy, tunnelling or entropy. The periodic cell has 124 sites and one defect, 8.1 Å from its images. Its size is fixed, as are the atoms at its second interface, 15.5 Å away through the Rh and 9.4 Å on the other side. The perfect crystal's cell has 108 sites, and meshes that are about as dense. A learned potential proposed the defect's forms and the hops between them, some of several atoms at once, from 4.5 Å into the Rh, where heights are negative, to 1.0 Å beyond the interface. The guest wasn't tried on the sites of the Ta or inside that, where it may lie lower. An optimiser of ours then relaxed on r²SCAN's forces the forms that might be lowest, and the forms and saddles of the lowest routes, aiming at 0.03 eV/Å, on 5 k-points and with a Gaussian smearing of 0.25 eV. Those runs had no spin. It passed by those of the host's hops that the potential, corrected by the case's DFT results, put about 0.3 eV or more under their route's top. For some lesser hop it found only a path that stays under the route's top, and no saddle. Hops in which atoms pass from site to site in a ring round the cell were left out. Each relaxed hop was traced from end to end, in steps that move no atom by more than about 1 Å, so a short one may have no points but its ends and its top. No frequencies were calculated. Each energy is a single point on 32 k-points, with a search for lower electronic states, extrapolated from a smearing of 0.15 eV. There the program solves a few k-points and interpolates to the rest, and the search's trials take a coarser mesh. The other methods are such single points on r²SCAN's deciding structures, on 32 k-points, scaled to their own volume of Rh: PBEsol (360 eV, lengths × 0.9943) and RPBE (360 eV, lengths × 1.0142). Lengths, charges and moments are r²SCAN's. A route is a chain of hops that carries S on without end, at least partly along the named direction, and its migration barrier is its highest point over that defect's lowest form. A guest and its vacancy or extra atom travel together, within about half the cell's width, so routes on which they part are left out. Each activation energy counts from the lowest state in its own cell, so where the interface binds the mover it can have a higher one than the crystal and still carry more. An activation energy adds the cost of forming that defect from the lowest state of S in the same cell, with the host's atoms taken from or given to the perfect crystal.", "known_errors": "In random cases without a gap, a second search, twice as hard and on another potential, changed the easiest direction's value by 0.03 eV on average (2% of the mean value), and by over 0.1 eV in 4 of 32, and the other direction's by 0.02 eV on average (1% of the mean value), and by over 0.1 eV in 3 of 32. In tests, mostly of metals' grain boundaries, a new search in a cell of about twice the area changed the easiest direction's value by 0.15 eV on average (8% of the mean value), and by over 0.1 eV in 7 of 12, and the other direction's by 0.13 eV on average (6% of the mean value), and by over 0.1 eV in 3 of 11. One ordered boundary or interface at 0 K isn't a real one, which is more disordered and has many routes.", "lab_check": "This sort missed its lab check, of activation energies along wires' interfaces. Differences between liners or caps were off by 0.39 eV, or 128% of their measured size. Real liners and caps are often amorphous, and ours are crystals.", "clean_interface": {"method": "r²SCAN", "surface_cells_of_wire_and_partner": [6, 5], "angle_between_their_shortest_lattice_vectors_deg": 19.5, "wire_strain_percent": 0, "partner_principal_strains_percent": [-0.4, -2.4], "wire_thickness_A": 15.5, "partner_thickness_A": 9.3, "wire_atoms_in_a_full_layer": 12, "wire_atoms_added_at_the_interface": 0, "wires_outer_layers": [{"atoms": 12, "spacing_from_the_partners_first_layer_A": 2.26}], "pairs_across_the_interface": {"Rh-Ta": {"shortest_A": 2.46, "within_3.74_A": {"pairs_per_nm2": 56.0, "mean_A": 2.99}}}, "work_of_separation_J_m2": 5.4, "work_of_parting_one_layer_within_the_wire_J_m2": 3.47, "found_by": "learned potentials' searches over translations and the number of the wire's atoms, with the lowest forms relaxed in r²SCAN. The orientation and termination were chosen, and the interface was kept sharp."}, "doubts": ["Some of these results are doubtful; see the notes after them."], "in_the_perfect_crystal": [{"defect": "S on a site", "searched": {"PET-MAD": {"starts": 5, "forms": 1}, "r²SCAN": {"forms": 1}}, "forms": [{"form": "A", "S": {"neighbours_A": {"Rh": [2.33, 2.34, 2.34, 2.34]}, "next_atom_beyond_those_A": 2.76, "Voronoi_volume_A3": 13.6, "from_the_nearest_Rh_site_A": 0.58, "Bader_charge_e": -0.33}, "over_the_lowest_form_eV": {"r²SCAN": 0.0}}], "lowest_form_over_the_lowest_state_of_S_here_eV": {"r²SCAN": 0.0, "PBEsol": 0.0, "RPBE": 0.0}}, {"defect": "S in place of Rh, with one Rh vacancy", "searched": {"PET-MAD": {"starts": 20, "forms": 13, "paths": 156}, "r²SCAN": {"forms": 2, "paths": 8, "further_tops_looked_at": 1}}, "forms": [{"form": "A", "S": {"neighbours_A": {"Rh": [2.31, 2.31, 2.32, 2.32]}, "next_atom_beyond_those_A": 2.85, "Voronoi_volume_A3": 15.9, "from_the_nearest_Rh_site_A": 0.9, "Bader_charge_e": -0.32}, "emptiest_Rh_site_before_it_was_emptied": {"neighbours_A": {"Rh": [2.69, 2.69, 2.69, 2.69, 2.69, 2.69, 2.69, 2.69, 2.69, 2.69, 2.69, 2.69]}, "next_atom_beyond_those_A": 3.8, "Voronoi_volume_A3": 13.7}, "nearest_atom_to_that_site_now_A": 1.79, "S_to_that_A": 1.79, "over_the_lowest_form_eV": {"r²SCAN": 0.0}}, {"form": "B", "S": {"neighbours_A": {"Rh": [2.29, 2.29, 2.42, 2.43]}, "next_atom_beyond_those_A": 2.76, "Voronoi_volume_A3": 14.8, "from_the_nearest_Rh_site_A": 0.54, "Bader_charge_e": -0.34}, "emptiest_Rh_site_before_it_was_emptied": {"neighbours_A": {"Rh": [2.69, 2.69, 2.69, 2.69, 2.69, 2.69, 2.69, 2.69, 2.69, 2.69, 2.69, 2.69]}, "next_atom_beyond_those_A": 3.8, "Voronoi_volume_A3": 13.7}, "nearest_atom_to_that_site_now_A": 2.57, "S_to_that_A": 2.57, "over_the_lowest_form_eV": {"r²SCAN": 0.26}}], "lowest_form_over_the_lowest_state_of_S_here_eV": {"r²SCAN": 1.12, "PBEsol": 1.4, "RPBE": 1.11}, "main_hops": [{"hop": 1, "between_forms": ["B", "A"], "atoms_that_move_A": [["S", 1.7]], "S_at_the_top": {"neighbours_A": {"Rh": [2.27, 2.32, 2.45, 2.57, 2.66, 2.81, 2.86]}, "next_atom_beyond_those_A": 2.94, "Voronoi_volume_A3": 15.0, "Bader_charge_e": -0.35}, "top_over_its_two_ends_eV": {"r²SCAN": [0.01, 0.26]}, "top_over_the_lowest_form_eV": {"r²SCAN": 0.26}}, {"hop": 2, "between_forms": ["B", "A"], "atoms_that_move_A": [["Rh", 2.61]], "Rh_at_the_top": {"neighbours_A": {"S": [2.23], "Rh": [2.47, 2.56, 2.64, 2.64, 2.85]}, "next_atom_beyond_those_A": 3.08, "Voronoi_volume_A3": 17.2, "Bader_charge_e": 0.13}, "top_over_its_two_ends_eV": {"r²SCAN": [0.79, 1.05]}, "top_over_the_lowest_form_eV": {"r²SCAN": 1.05}}], "lowest_route_in_any_direction": {"hops_in_a_repeat": 6, "repeat_A": 2.69, "highest_hop": 2, "migration_barrier_eV": {"r²SCAN": 1.05, "PBEsol": 1.11, "RPBE": 0.96}}}, {"defect": "S as an interstitial, or on a site beside an interstitial Rh atom", "searched": {"PET-MAD": {"starts": 45, "forms": 3, "paths": 24}, "r²SCAN": {"forms": 2, "paths": 1}}, "forms": [{"form": "A", "S": {"neighbours_A": {"Rh": [2.13, 2.13, 2.13, 2.13, 2.13, 2.13]}, "next_atom_beyond_those_A": 3.34, "Voronoi_volume_A3": 9.7, "from_the_nearest_Rh_site_A": 1.9, "Bader_charge_e": -0.2}, "over_the_lowest_form_eV": {"r²SCAN": 0.0}}, {"form": "B", "S": {"neighbours_A": {"Rh": [2.04, 2.04, 2.04, 2.04]}, "next_atom_beyond_those_A": 3.17, "Voronoi_volume_A3": 11.7, "from_the_nearest_Rh_site_A": 1.64, "Bader_charge_e": -0.05}, "over_the_lowest_form_eV": {"r²SCAN": 1.39}}], "lowest_form_over_the_lowest_state_of_S_here_eV": {"r²SCAN": 0.86, "PBEsol": 1.03, "RPBE": 0.73}, "main_hops": [{"hop": 1, "between_forms": ["B", "A"], "atoms_that_move_A": [["S", 1.64]], "S_at_the_top": {"neighbours_A": {"Rh": [2.01, 2.01, 2.02, 2.27]}, "next_atom_beyond_those_A": 2.67, "Voronoi_volume_A3": 10.9, "Bader_charge_e": -0.14}, "top_over_its_two_ends_eV": {"r²SCAN": [0.48, 1.87]}, "top_over_the_lowest_form_eV": {"r²SCAN": 1.87}}], "lowest_route_in_any_direction": {"hops_in_a_repeat": 2, "repeat_A": 2.69, "highest_hop": 1, "migration_barrier_eV": {"r²SCAN": 1.87, "PBEsol": 1.97, "RPBE": 1.74}}}], "at_the_interface": [{"defect": "S on a site", "searched": {"PET-MAD": {"starts": 28, "forms": 13}, "r²SCAN": {"forms": 2}}, "forms": [{"form": "A", "S": {"height_A": -1.55, "neighbours_A": {"Rh": [2.28, 2.31, 2.32, 2.36, 2.53, 2.76, 2.9], "Ta": [2.46]}, "next_atom_beyond_those_A": 3.19, "Voronoi_volume_A3": 12.8, "from_the_nearest_Rh_site_A": 0.5, "Bader_charge_e": -0.55}, "over_the_lowest_form_eV": {"r²SCAN": 0.0}}], "lowest_form_over_the_lowest_state_of_S_here_eV": {"r²SCAN": 0.0, "PBEsol": 0.0, "RPBE": 0.0}}, {"defect": "S in place of Rh, with one Rh vacancy", "searched": {"PET-MAD": {"starts": 292, "forms": 213, "paths": 384}, "r²SCAN": {"forms": 26, "paths": 12, "further_tops_looked_at": 16}}, "forms": [{"form": "A", "S": {"height_A": -0.93, "neighbours_A": {"Rh": [2.33, 2.38, 2.41], "Ta": [2.46, 2.5]}, "next_atom_beyond_those_A": 3.1, "Voronoi_volume_A3": 15.4, "from_the_nearest_Rh_site_A": 1.28, "Bader_charge_e": -0.77}, "emptiest_Rh_site_before_it_was_emptied": {"height_A": -1.17, "neighbours_A": {"Ta": [2.48, 3.02], "Rh": [2.55, 2.66, 2.69, 2.69, 2.7, 2.72, 2.72, 2.74, 2.76]}, "next_atom_beyond_those_A": 3.37, "Voronoi_volume_A3": 14.3}, "nearest_atom_to_that_site_now_A": 1.43, "S_to_that_A": 1.43, "over_the_lowest_form_eV": {"r²SCAN": 0.0}}, {"form": "B", "S": {"height_A": -1.42, "neighbours_A": {"Rh": [2.19, 2.23, 2.25, 2.28]}, "next_atom_beyond_those_A": 2.57, "Voronoi_volume_A3": 13.1, "from_the_nearest_Rh_site_A": 0.71, "Bader_charge_e": -0.47}, "emptiest_Rh_site_before_it_was_emptied": {"height_A": -1.17, "neighbours_A": {"Ta": [2.48, 3.02], "Rh": [2.55, 2.66, 2.69, 2.69, 2.7, 2.72, 2.72, 2.74, 2.76]}, "next_atom_beyond_those_A": 3.37, "Voronoi_volume_A3": 14.3}, "nearest_atom_to_that_site_now_A": 1.73, "S_to_that_A": 2.07, "host_atoms_well_off_their_sites": 4, "over_the_lowest_form_eV": {"r²SCAN": 0.03}}, {"form": "C", "S": {"height_A": -1.63, "neighbours_A": {"Rh": [2.23, 2.24, 2.26, 2.28, 2.39, 2.56], "Ta": [2.74]}, "next_atom_beyond_those_A": 3.02, "Voronoi_volume_A3": 12.5, "from_the_nearest_Rh_site_A": 0.58, "Bader_charge_e": -0.45}, "emptiest_Rh_site_before_it_was_emptied": {"height_A": -1.17, "neighbours_A": {"Ta": [2.48, 3.02], "Rh": [2.55, 2.66, 2.69, 2.69, 2.7, 2.72, 2.72, 2.74, 2.76]}, "next_atom_beyond_those_A": 3.37, "Voronoi_volume_A3": 14.3}, "nearest_atom_to_that_site_now_A": 1.6, "S_to_that_A": 2.38, "host_atoms_well_off_their_sites": 2, "over_the_lowest_form_eV": {"r²SCAN": 0.05}}, {"form": "D", "S": {"height_A": -0.93, "neighbours_A": {"Rh": [2.33, 2.38, 2.46], "Ta": [2.47, 2.52]}, "next_atom_beyond_those_A": 2.89, "Voronoi_volume_A3": 15.3, "from_the_nearest_Rh_site_A": 0.99, "Bader_charge_e": -0.77}, "emptiest_Rh_site_before_it_was_emptied": {"height_A": -1.12, "neighbours_A": {"Rh": [2.55, 2.63, 2.64, 2.71, 2.74, 2.74, 2.75, 2.77, 2.78], "Ta": [2.58, 2.88, 2.98]}, "next_atom_beyond_those_A": 3.79, "Voronoi_volume_A3": 14.2}, "nearest_atom_to_that_site_now_A": 1.66, "S_to_that_A": 1.66, "host_atoms_well_off_their_sites": 1, "over_the_lowest_form_eV": {"r²SCAN": 0.38}}, {"form": "E", "S": {"height_A": -1.5, "neighbours_A": {"Rh": [2.27, 2.28, 2.29, 2.36, 2.36, 2.39], "Ta": [2.52]}, "next_atom_beyond_those_A": 3.0, "Voronoi_volume_A3": 11.6, "from_the_nearest_Rh_site_A": 0.95, "Bader_charge_e": -0.53}, "emptiest_Rh_site_before_it_was_emptied": {"height_A": -1.2, "neighbours_A": {"Ta": [2.46, 3.13], "Rh": [2.62, 2.66, 2.66, 2.67, 2.67, 2.7, 2.71, 2.72, 2.75]}, "next_atom_beyond_those_A": 3.63, "Voronoi_volume_A3": 14.3}, "nearest_atom_to_that_site_now_A": 2.1, "S_to_that_A": 3.43, "host_atoms_well_off_their_sites": 2, "over_the_lowest_form_eV": {"r²SCAN": 0.6}}], "lowest_form_over_the_lowest_state_of_S_here_eV": {"r²SCAN": 0.75, "PBEsol": 0.98, "RPBE": 0.77}, "main_hops": [{"hop": 1, "between_forms": ["one that isn't listed", "one that isn't listed"], "atoms_that_move_A": [["S", 2.29], ["Rh", 1.49], ["Rh", 1.32]], "S_at_the_top": {"height_A": -1.34, "neighbours_A": {"Rh": [2.27, 2.34, 2.38, 2.38, 2.54, 2.73, 2.86, 2.91], "Ta": [2.58]}, "next_atom_beyond_those_A": 3.23, "Voronoi_volume_A3": 12.9, "Bader_charge_e": -0.56}, "top_over_the_lowest_form_eV": {"r²SCAN": 0.91}}, {"hop": 2, "between_forms": ["one that isn't listed", "one that isn't listed"], "atoms_that_move_A": [["Rh", 1.96], ["Rh", 1.32], ["Rh", 1.28], ["Rh", 1.14], ["Rh", 1.12]], "Rh_at_the_top": {"height_A": -1.19, "neighbours_A": {"S": [2.21], "Rh": [2.47, 2.56, 2.71, 2.76, 2.79, 2.79], "Ta": [2.61, 2.8]}, "next_atom_beyond_those_A": 3.14, "Voronoi_volume_A3": 14.2, "Bader_charge_e": -0.25}, "top_over_the_lowest_form_eV": {"r²SCAN": 0.96}}, {"hop": 3, "between_forms": ["one that isn't listed", "one that isn't listed"], "atoms_that_move_A": [["S", 2.22], ["Rh", 0.85]], "S_at_the_top": {"height_A": -1.81, "neighbours_A": {"Rh": [2.16, 2.18, 2.22, 2.29, 2.31, 2.57]}, "next_atom_beyond_those_A": 2.96, "Voronoi_volume_A3": 12.0, "Bader_charge_e": -0.38}, "top_over_the_lowest_form_eV": {"r²SCAN": 0.98}}, {"hop": 4, "between_forms": ["D", "E"], "atoms_that_move_A": [["Rh", 2.29], ["S", 1.71]], "S_at_the_top": {"height_A": -1.53, "neighbours_A": {"Rh": [2.22, 2.32, 2.34, 2.37, 2.4, 2.74, 2.81], "Ta": [2.44]}, "next_atom_beyond_those_A": 3.29, "Voronoi_volume_A3": 12.5, "Bader_charge_e": -0.54}, "top_over_its_two_ends_eV": {"r²SCAN": [0.63, 0.41]}, "top_over_the_lowest_form_eV": {"r²SCAN": 1.0}}], "lowest_route_along_[-101]": {"hops_in_a_repeat": 14, "repeat_A": {"[-101]": 1.34, "[1-21]": 6.98}, "highest_hop": 4, "migration_barrier_eV": {"r²SCAN": 1.0, "PBEsol": 1.17, "RPBE": 0.9}}, "lowest_route_along_[1-21]": {"hops_in_a_repeat": 14, "repeat_A": {"[-101]": 1.34, "[1-21]": 6.98}, "highest_hop": 4, "migration_barrier_eV": {"r²SCAN": 1.0, "PBEsol": 1.17, "RPBE": 0.9}}}, {"defect": "S as an interstitial, or on a site beside an interstitial Rh atom", "searched": {"PET-MAD": {"starts": 214, "forms": 43, "paths": 922}, "r²SCAN": {"forms": 13, "paths": 4, "further_tops_looked_at": 23}}, "forms": [{"form": "A", "S": {"height_A": 0.62, "neighbours_A": {"Ta": [2.24, 2.24, 2.36, 2.36], "Rh": [2.33, 2.36]}, "next_atom_beyond_those_A": 2.85, "Voronoi_volume_A3": 11.9, "from_the_nearest_Rh_site_A": 2.2, "Bader_charge_e": -1.28}, "over_the_lowest_form_eV": {"r²SCAN": 0.0}}, {"form": "B", "S": {"height_A": 0.83, "neighbours_A": {"Ta": [2.22, 2.22, 2.32, 2.35], "Rh": [2.26]}, "next_atom_beyond_those_A": 2.65, "Voronoi_volume_A3": 12.0, "from_the_nearest_Rh_site_A": 2.07, "Bader_charge_e": -1.34}, "over_the_lowest_form_eV": {"r²SCAN": 0.28}}, {"form": "C", "S": {"height_A": 0.9, "neighbours_A": {"Ta": [2.21, 2.22, 2.34, 2.34], "Rh": [2.32]}, "next_atom_beyond_those_A": 2.61, "Voronoi_volume_A3": 12.2, "from_the_nearest_Rh_site_A": 2.08, "Bader_charge_e": -1.35}, "over_the_lowest_form_eV": {"r²SCAN": 0.28}}], "lowest_form_over_the_lowest_state_of_S_here_eV": {"r²SCAN": 1.06, "PBEsol": 1.08, "RPBE": 0.87}, "main_hops": [{"hop": 1, "between_forms": ["A", "B"], "atoms_that_move_A": [["S", 2.93]], "S_at_the_top": {"height_A": 1.67, "neighbours_A": {"Ta": [2.22, 2.25, 2.28, 2.33, 2.43]}, "next_atom_beyond_those_A": 3.06, "Voronoi_volume_A3": 13.6, "Bader_charge_e": -1.48}, "top_over_its_two_ends_eV": {"r²SCAN": [0.58, 0.3]}, "top_over_the_lowest_form_eV": {"r²SCAN": 0.58}}, {"hop": 2, "between_forms": ["C", "B"], "atoms_that_move_A": [["S", 2.83]], "S_at_the_top": {"height_A": 1.68, "neighbours_A": {"Ta": [2.23, 2.26, 2.26, 2.3, 2.45]}, "next_atom_beyond_those_A": 3.06, "Voronoi_volume_A3": 13.5, "Bader_charge_e": -1.47}, "top_over_its_two_ends_eV": {"r²SCAN": [0.33, 0.33]}, "top_over_the_lowest_form_eV": {"r²SCAN": 0.61}}], "lowest_route_along_[-101]": {"hops_in_a_repeat": 3, "repeat_A": {"[-101]": 1.34, "[1-21]": 6.98}, "highest_hop": 2, "migration_barrier_eV": {"r²SCAN": 0.61, "PBEsol": 0.7, "RPBE": 0.55}}, "lowest_route_along_[1-21]": {"hops_in_a_repeat": 3, "repeat_A": {"[-101]": 1.34, "[1-21]": 6.98}, "highest_hop": 2, "migration_barrier_eV": {"r²SCAN": 0.61, "PBEsol": 0.7, "RPBE": 0.55}}}], "result": {"in the perfect crystal": {"carried_in_r²SCAN_by": "S in place of Rh, with one Rh vacancy", "activation_energy_eV": {"r²SCAN": 2.17, "PBEsol": 2.5, "RPBE": 2.07}}, "along [-101]": {"carried_in_r²SCAN_by": "S as an interstitial, or on a site beside an interstitial Rh atom", "activation_energy_eV": {"r²SCAN": 1.67, "PBEsol": 1.78, "RPBE": 1.43}}, "along [1-21]": {"carried_in_r²SCAN_by": "S as an interstitial, or on a site beside an interstitial Rh atom", "activation_energy_eV": {"r²SCAN": 1.67, "PBEsol": 1.78, "RPBE": 1.43}}, "segregation_energy_eV_negative_if_bound": {"r²SCAN": -0.98, "PBEsol": -1.07, "RPBE": -0.89}, "easiest_top_over_the_lowest_state_in_the_perfect_crystal_eV": {"r²SCAN": 0.69, "PBEsol": 0.71, "RPBE": 0.54}, "easiest_direction_less_the_perfect_crystal_eV": {"r²SCAN": -0.5, "PBEsol": -0.73, "RPBE": -0.65}, "agreement": "The methods agree on the sign. In r²SCAN, PBEsol and RPBE the activation energy is lower along the interface. They span 0.23 eV, or 32% of the largest.", "with_the_segregation_energy_counted": {"about": "That difference plus the segregation energy is the change in the activation energy of the flux of S, while it's dilute and in equilibrium with the perfect crystal. A strongly bound one soon fills its sites, and then gains less.", "easiest_direction_less_the_perfect_crystal_eV": {"r²SCAN": -1.48, "PBEsol": -1.8, "RPBE": -1.54}, "agreement": "The methods agree on the sign. In r²SCAN, PBEsol and RPBE that flux has a lower activation energy along the interface. They span 0.32 eV, or 18% of the largest."}, "log10_rates": {"about": "The common logarithm of (kT/h) exp(−E/kT), per second, with that activation energy as E. The prefactor is assumed, and entropies and correlation are left out, so it may be off by a few powers of ten.", "at_100_C": {"easiest direction": {"r²SCAN": -9.7, "PBEsol": -11.2, "RPBE": -6.4, "spread": 4.8}, "perfect crystal": {"r²SCAN": -16.4, "PBEsol": -20.9, "RPBE": -15.1, "spread": 5.8}}, "at_400_C": {"easiest direction": {"r²SCAN": 0.6, "PBEsol": -0.2, "RPBE": 2.4, "spread": 2.6}, "perfect crystal": {"r²SCAN": -3.1, "PBEsol": -5.6, "RPBE": -2.4, "spread": 3.2}}}}, "structures": {"of": "S as an interstitial, or on a site beside an interstitial Rh atom, at the interface, relaxed in r²SCAN", "cell_A": [[-4.0309, 6.9817, 0.0], [-6.7181, -6.9817, 0.0], [-1.6862, 0.5122, 24.852]], "interface_at_z_A": 12.43, "symbols": "Ta Ta Ta Ta Ta Ta Ta Ta Ta Ta Rh Rh Rh Rh Rh Rh Rh Rh Rh Rh Rh Rh Ta Ta Ta Ta Ta Ta Ta Ta Ta Ta Ta Ta Ta Ta Ta Ta Ta Ta Ta Ta Ta Ta Ta Ta Ta Ta Ta Ta Ta Ta Rh Rh Rh Rh Rh Rh Rh Rh Rh Rh Rh Rh Rh Rh Rh Rh Rh Rh Rh Rh Rh Rh Rh Rh Rh Rh Rh Rh Rh Rh Rh Rh Rh Rh Rh Rh Rh Rh Rh Rh Rh Rh Rh Rh Rh Rh Rh Rh Rh Rh Rh Rh Rh Rh Rh Rh Rh Rh Rh Rh Rh Rh Rh Rh Rh Rh Rh Rh Rh Rh Rh Rh S", "lowest_form_A": [[-5.62, 4.93, 20.62], [-2.61, 3.49, 20.65], [-4.97, 2.07, 20.65], [-2.05, 0.76, 20.64], [-3.1, 6.23, 20.65], [-0.24, 4.93, 20.62], [2.76, 3.49, 20.65], [0.41, 2.07, 20.65], [3.33, 0.76, 20.64], [2.27, 6.23, 20.65], [-6.14, 2.27, 22.87], [-1.98, 4.61, 22.89], [-3.42, 6.97, 22.97], [-4.62, 4.54, 22.84], [-0.7, 6.81, 22.94], [-3.37, 2.2, 22.88], [-0.76, 2.27, 22.87], [3.39, 4.61, 22.89], [1.96, 6.97, 22.97], [0.76, 4.54, 22.84], [4.68, 6.81, 22.94], [2.01, 2.2, 22.88], [-4.48, 7.09, 13.57], [-1.76, 5.5, 13.56], [-4.01, 4.12, 13.56], [-1.08, 2.81, 13.56], [-3.41, 1.36, 13.58], [-3.12, 6.29, 15.98], [-5.47, 4.83, 16.02], [-2.57, 3.48, 15.95], [-4.98, 2.05, 15.95], [-2.02, 0.67, 15.95], [-1.65, 5.6, 18.29], [-4.07, 4.18, 18.29], [-1.1, 2.79, 18.29], [-3.52, 1.38, 18.28], [-4.6, 6.98, 18.31], [0.26, 7.18, 13.52], [4.25, 5.38, 13.55], [1.25, 4.22, 13.54], [4.3, 2.79, 13.55], [1.83, 1.46, 13.6], [2.26, 6.28, 15.9], [-0.18, 4.92, 15.94], [2.79, 3.53, 15.93], [0.37, 2.12, 15.97], [3.28, 0.74, 16.02], [3.71, 5.59, 18.29], [1.3, 4.21, 18.26], [4.28, 2.79, 18.3], [1.84, 1.42, 18.31], [0.79, 6.98, 18.3], [-3.06, 0.99, 0.31], [-4.36, 3.29, 0.26], [-0.37, 5.63, 0.3], [-1.67, 3.27, 0.28], [-3.03, 5.6, 0.29], [-0.35, 0.94, 0.28], [-1.7, 0.19, 2.47], [-3.04, 2.52, 2.47], [-4.38, 4.84, 2.47], [-0.35, 2.52, 2.46], [-1.7, 4.84, 2.47], [-4.39, 0.19, 2.47], [-4.38, 6.4, 4.66], [-1.69, 1.74, 4.65], [-3.04, 4.07, 4.66], [-4.38, 1.75, 4.65], [-0.36, 4.07, 4.65], [-1.7, 6.4, 4.65], [-3.04, 5.63, 6.84], [-0.36, 0.97, 6.84], [-1.71, 3.3, 6.85], [-3.04, 0.97, 6.84], [-4.39, 3.29, 6.84], [-0.36, 5.62, 6.83], [-1.69, 4.88, 9.04], [-4.4, 0.23, 8.98], [-0.39, 2.55, 9.03], [-0.36, 7.18, 8.98], [-3.06, 2.52, 9.05], [-4.36, 4.82, 9.01], [-0.37, 4.11, 11.33], [-1.69, 6.49, 11.26], [-4.45, 1.82, 11.32], [-4.39, 6.33, 11.22], [-1.75, 1.7, 11.32], [-2.96, 4.06, 11.26], [2.32, 0.99, 0.3], [1.01, 3.29, 0.26], [5.0, 5.63, 0.3], [3.71, 3.27, 0.29], [2.35, 5.6, 0.29], [5.02, 0.94, 0.29], [3.67, 0.19, 2.47], [2.34, 2.53, 2.46], [0.99, 4.84, 2.47], [5.03, 2.52, 2.46], [3.68, 4.84, 2.47], [0.99, 0.18, 2.47], [0.99, 6.4, 4.65], [3.68, 1.74, 4.64], [2.33, 4.07, 4.66], [0.99, 1.74, 4.64], [5.02, 4.07, 4.66], [3.68, 6.4, 4.65], [2.34, 5.62, 6.83], [5.01, 0.98, 6.82], [3.66, 3.3, 6.84], [2.32, 0.98, 6.84], [0.98, 3.29, 6.83], [5.03, 5.62, 6.84], [3.68, 4.86, 9.0], [0.97, 0.21, 9.04], [4.99, 2.52, 9.01], [5.03, 7.17, 9.02], [2.3, 2.52, 9.03], [1.0, 4.82, 9.0], [5.04, 4.09, 11.27], [3.67, 6.43, 11.16], [0.88, 1.78, 11.32], [0.98, 6.39, 11.1], [3.63, 1.73, 11.25], [2.4, 4.01, 11.27], [2.26, 6.3, 13.05]], "top_of_the_easiest_route_A": [[-5.62, 4.93, 20.62], [-2.61, 3.49, 20.65], [-4.97, 2.07, 20.65], [-2.05, 0.76, 20.64], [-3.1, 6.23, 20.65], [-0.24, 4.93, 20.62], [2.76, 3.49, 20.65], [0.41, 2.07, 20.65], [3.33, 0.76, 20.64], [2.27, 6.23, 20.65], [-6.14, 2.27, 22.87], [-1.98, 4.61, 22.89], [-3.42, 6.97, 22.97], [-4.62, 4.54, 22.84], [-0.7, 6.81, 22.94], [-3.37, 2.2, 22.88], [-0.76, 2.27, 22.87], [3.39, 4.61, 22.89], [1.96, 6.97, 22.97], [0.76, 4.54, 22.84], [4.68, 6.81, 22.94], [2.01, 2.2, 22.88], [-4.75, 6.98, 13.52], [-1.78, 5.47, 13.5], [-4.1, 4.22, 13.54], [-1.22, 2.74, 13.52], [-3.46, 1.26, 13.54], [-3.15, 6.32, 15.9], [-5.5, 4.88, 15.95], [-2.61, 3.5, 15.92], [-4.95, 2.06, 15.98], [-2.04, 0.69, 15.94], [-1.67, 5.61, 18.27], [-4.06, 4.21, 18.27], [-1.1, 2.8, 18.26], [-3.51, 1.41, 18.29], [-4.59, 7.0, 18.27], [0.69, 6.97, 13.54], [3.67, 5.36, 13.52], [0.87, 4.38, 13.33], [4.66, 2.57, 13.41], [1.84, 1.17, 13.38], [2.22, 6.3, 15.94], [-0.24, 4.91, 15.95], [2.84, 3.58, 16.32], [0.36, 2.13, 15.9], [3.33, 0.7, 15.93], [3.74, 5.61, 18.31], [1.23, 4.23, 18.36], [4.35, 2.78, 18.4], [1.84, 1.43, 18.28], [0.77, 6.99, 18.3], [-3.06, 0.98, 0.3], [-4.37, 3.28, 0.25], [-0.38, 5.62, 0.3], [-1.67, 3.26, 0.28], [-3.03, 5.59, 0.28], [-0.36, 0.93, 0.28], [-1.71, 0.17, 2.46], [-3.04, 2.51, 2.45], [-4.39, 4.82, 2.46], [-0.35, 2.5, 2.45], [-1.7, 4.82, 2.46], [-4.39, 0.17, 2.46], [-4.39, 6.37, 4.63], [-1.7, 1.72, 4.63], [-3.05, 4.04, 4.64], [-4.39, 1.72, 4.64], [-0.36, 4.04, 4.64], [-1.7, 6.37, 4.63], [-3.06, 5.6, 6.81], [-0.37, 0.94, 6.81], [-1.72, 3.27, 6.81], [-3.05, 0.94, 6.82], [-4.4, 3.26, 6.82], [-0.36, 5.6, 6.81], [-1.73, 4.84, 8.97], [-4.39, 0.18, 9.01], [-0.41, 2.5, 8.96], [-0.34, 7.14, 8.98], [-3.07, 2.48, 9.02], [-4.39, 4.79, 9.0], [-0.43, 4.05, 11.18], [-1.69, 6.44, 11.18], [-4.48, 1.72, 11.28], [-4.33, 6.3, 11.2], [-1.76, 1.66, 11.24], [-3.0, 4.0, 11.28], [2.32, 0.98, 0.3], [1.01, 3.28, 0.26], [5.0, 5.62, 0.3], [3.71, 3.26, 0.28], [2.34, 5.59, 0.28], [5.02, 0.93, 0.28], [3.67, 0.18, 2.46], [2.34, 2.51, 2.46], [0.99, 4.82, 2.46], [5.03, 2.5, 2.45], [3.68, 4.82, 2.46], [0.98, 0.17, 2.45], [0.98, 6.38, 4.64], [3.67, 1.72, 4.64], [2.33, 4.05, 4.64], [0.98, 1.72, 4.63], [5.02, 4.05, 4.64], [3.67, 6.38, 4.64], [2.33, 5.6, 6.82], [5.02, 0.95, 6.82], [3.66, 3.27, 6.82], [2.33, 0.94, 6.82], [0.98, 3.26, 6.81], [5.01, 5.59, 6.82], [3.67, 4.84, 9.0], [0.97, 0.17, 8.98], [4.99, 2.51, 9.0], [5.03, 7.12, 9.0], [2.3, 2.49, 9.0], [0.98, 4.8, 8.96], [5.0, 4.09, 11.28], [3.68, 6.44, 11.28], [0.89, 1.75, 11.22], [1.01, 6.3, 11.16], [3.62, 1.67, 11.21], [2.36, 4.04, 11.16], [2.61, 3.22, 14.1]]}, "notes_on_the_results": {"doubts": ["For S in place of Rh, with one Rh vacancy, at the interface: at its highest point in either direction the two sides have sheared by 0.4 Å, which one defect couldn't do to a wide interface, so that barrier may depend on the cell's width.", "For S in place of Rh, with one Rh vacancy, at the interface: the host can rebuild around it into a structure that is 0.56 eV lower in r²SCAN, at the relaxations' settings. That was set aside, so its forms here are only metastable, and a route through rebuilt ones might have a lower top.", "For S as an interstitial, or on a site beside an interstitial Rh atom, at the interface: the host can rebuild around it into a structure that is 1.98 eV lower in r²SCAN, at the relaxations' settings. That was set aside, so its forms here are only metastable, and a route through rebuilt ones might have a lower top.", "For S as an interstitial, or on a site beside an interstitial Rh atom, at the interface: it probably lies lower just beyond the searched zone, so it may not stay at the interface."]}, "run_times": ["search for forms and paths on the learned potential PET-MAD, 36 runs (107 to 125 atoms): 2 to 1,666 s each on 8 vCPUs (AMD EPYC, Intel Xeon).", "search for forms and paths on the learned potential PET-MAD, 2 runs (123 to 125 atoms): 2,851 to 3,925 s each on 16 vCPUs (Intel Xeon).", "force constants on the learned potential PET-MAD, from which DFT's optimiser starts, 21 runs (123 to 125 atoms): 39 to 251 s each on 8 vCPUs (AMD EPYC, Intel Xeon).", "r²SCAN relaxations of forms, paths and saddles in the DFT code, 30 runs (123 to 125 atoms): 12 to 279 s each on one H100.", "r²SCAN single point, with a search for lower electronic states, in the DFT code, 19 runs (107 to 125 atoms): 33 to 73 s each on one H100.", "PBEsol stresses of the perfect crystal, for its lattice, in the DFT code (1 atoms): 6 s on 16 vCPUs (AMD EPYC).", "PBEsol single point, with a search for lower electronic states, in the DFT code, 8 runs (123 to 125 atoms): 23 to 30 s each on one H100.", "RPBE stresses of the perfect crystal, for its lattice, in the DFT code (1 atoms): 5 s on 16 vCPUs (AMD EPYC).", "RPBE single point, with a search for lower electronic states, in the DFT code, 8 runs (123 to 125 atoms): 26 to 38 s each on one H100.", "r²SCAN single point, with a search for lower electronic states, in the DFT code, 2 runs (108 to 124 atoms): 39 to 58 s each on one H200.", "PBEsol single point, with a search for lower electronic states, in the DFT code (124 atoms): 27 s on one H200.", "RPBE single point, with a search for lower electronic states, in the DFT code (124 atoms): 33 s on one H200.", "r²SCAN relaxations of forms, paths and saddles in the DFT code, 16 runs (107 to 109 atoms): 236 to 4,610 s each on 8 vCPUs (AMD EPYC, Intel Xeon).", "r²SCAN single point, with a search for lower electronic states, in the DFT code, 4 runs (108 to 109 atoms): 283 to 557 s each on 16 vCPUs (AMD EPYC, Intel Xeon).", "PBEsol single point, with a search for lower electronic states, in the DFT code, 6 runs (107 to 109 atoms): 139 to 1,728 s each on 8 vCPUs (AMD EPYC, Intel Xeon).", "RPBE single point, with a search for lower electronic states, in the DFT code, 6 runs (107 to 109 atoms): 259 to 1,487 s each on 8 vCPUs (AMD EPYC, Intel Xeon)."]}